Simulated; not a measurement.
{"subject": "Diffusion of one Ni adatom on Os(0001)", "series": ["Adatoms on Os(0001), in which the adatom changes", "Ni adatoms on metals' close-packed faces, in which the substrate's metal changes"], "substrate": "The cell has Os₆₄ and one adatom, in 10.92 × 10.92 Å at 60°, and is 22.0 Å high. It was cut from the hcp crystal (a = 2.731 Å in r²SCAN+rVV10, and r²SCAN+rVV10's c/a of 1.578), with close-packed rows along x, and its lowest 32 atoms are held. The clean slab was relaxed in each semilocal method, also from one random shake, which found nothing lower by over 0.02 eV. No other reconstruction was tried, whatever the real face does.", "method": {"r²SCAN+rVV10": "Plane-wave PAW in the DFT code, with a cutoff of 570 eV (the middle of a smooth one), 3 × 3 k-points centred on Γ, Gaussian smearing of 0.15 eV extrapolated to zero, and a dipole correction. Spin is collinear, with a free moment. Each site and saddle is converged to 0.03 eV/Å on DFT's own forces, and each saddle's DFT curvature along its path is negative or nearly zero, unless a doubt says otherwise. Forces had an SCF tolerance of 1e-6 eV an atom, which is looser than the default. Each energy had the default, and the program's search for lower electronic states.", "PBEsol": "Converged in the same way at its own lattice constant (-0.1%), with a cutoff of 420 eV. Its points began at r²SCAN+rVV10's, and it had no search of its own for other sites or paths.", "RPBE": "Converged in the same way at its own lattice constant (+1.2%), with a cutoff of 420 eV. Its points began at r²SCAN+rVV10's, and it had no search of its own for other sites or paths.", "search": "The learned potential PET-OMat-S v1.0.0 and then PET-MAD-S v1.6.0, corrected to this case's 15 r²SCAN+rVV10 points, proposed the structures. From 6 unlike places it found 2 sites and traced 2 paths between sites, and 4 exchanges with one surface atom, of which DFT followed the lowest if it came within about 0.6 eV of the hops. Every energy here is DFT's, but which sites a saddle joins, and the stability of each point in other directions, rest on that corrected potential. An exchange that DFT didn't follow can still end far below the adatom's lowest site.", "left_out": "The energies have no zero-point or thermal part, and no spin–orbit coupling. The cell is neutral, and the surface has no defects but those named."}, "known_errors": ["Against 87 measured barriers on flat faces, mostly of metals, r²SCAN+rVV10's median error is 26% (0.08 eV), more often too high than too low, which misses our mark of 20%. Between cases that share an adatom or a substrate and differ by over 0.1 eV, it has the right order in 169 of 186 pairs, with a mean error of 47% of the mean difference. The measurements have errors too, and those of different laboratories sometimes differ severalfold. On the 67 that all three have, the median errors are 25% in r²SCAN+rVV10, 26% in PBEsol and 19% in RPBE.", "Against 26 measured adsorption energies of metal atoms, nearly all on metals, r²SCAN+rVV10's median error is 26% (0.53 eV; always guessing the measured median gives 15%), and it binds too strongly in 21. That misses our mark of 10%.", "A harder search from other starts, begun on another potential, was made for 24 random cases of this sort. It changed none of 31 barriers by over 0.03 eV, and 2 more had a value in only one of the searches. Rearranged structures are only met by chance, and it met one over 0.1 eV below the usual search's lowest in 1 of those cases. In one its lowest site was 1.6 eV (20%) higher.", "In 15 random cases on flat metals, two more layers with a finer k-mesh and more vacuum changed barriers by a mean of 0.01 eV (2% of their mean size) and at most 0.03 eV, and adsorption energies by a mean of 0.04 eV (1% or less of their mean size) and at most 0.14 eV. In 1 case the larger cell gave no barrier. In one more the two cells' lowest sites were unlike structures, 2.8 eV apart.", "In 11 random cases on flat metals, a wider cell changed barriers by a mean of 0.01 eV (3% of their mean size) and at most 0.07 eV, and adsorption energies by a mean of 0.04 eV (1% of their mean size) and at most 0.11 eV. In one more the two cells' lowest sites were unlike structures, 1.1 eV apart."], "meanings": "An adsorption energy is from the clean slab and the free atom, and is negative where the atom binds. A barrier for hopping is the highest saddle on the lowest route that was found from the adatom's lowest site to a copy of it, less that site's energy. A structure counts as rearranged, and not as a site, if an atom of the slab has left its place, or if the adatom lies over 2 Å below where it would touch the slab from above (by covalent radii).", "energies_eV": {"barrier for hopping, in the easiest direction": {"r²SCAN+rVV10": 0.374, "PBEsol": 0.349, "RPBE": 0.308}, "adsorption energy": {"r²SCAN+rVV10": -4.437, "PBEsol": -5.102, "RPBE": -3.977}}, "agreement_between_methods": ["The barrier for hopping spans 0.066 eV among these 3 methods, or 19% of their mean size.", "The adsorption energy spans 1.125 eV among these 3 methods, or 25% of their mean size.", "They agree on the sign of each energy that more than one of them gives."], "rates_per_second": {"about": "At 25, 100, 250 and 400 °C, for crossing one copy of that saddle from the site that its barrier counts from, by transition-state theory with no tunnelling or recrossing. Every method takes r²SCAN+rVV10's prefactors, which treat the adatom alone, on a held slab, as a quantum harmonic oscillator. The prefactors haven't been checked against measurements, and an error of 0.1 eV in a barrier changes a rate 49-fold at 25 °C and 5.6-fold at 400 °C.", "hopping, in the easiest direction": {"prefactor": "3.8e12, 3.8e12, 3.8e12, 3.8e12 (from vibrations of 4.1, 4.1 and 7.2 THz at the site, and 4.3 and 7.3 THz across the saddle)", "r²SCAN+rVV10": "1.8e6, 3.4e7, 9.4e8, 6.0e9", "PBEsol": "4.8e6, 7.3e7, 1.6e9, 9.2e9", "RPBE": "2.4e7, 2.6e8, 4.1e9, 1.9e10", "fastest_over_slowest": "13, 7.8, 4.3, 3.1"}}, "routes_in_r²SCAN+rVV10": {"barrier for hopping, in the easiest direction": "Routes of this height span the whole plane. On the corrected potential one of them has 2 moves, of 1.6 and 1.6 Å, and advances by (-2.7, 0.0) Å."}, "sites_and_saddles_in_r²SCAN+rVV10": {"lowest site": {"place": "an hcp hollow (above an atom of the second layer)", "nearest_neighbours_A": "3 Os at 2.38", "height_over_the_clean_slab's_outermost_atom_A": 1.72, "most_displaced_atom_of_the_slab": "Os, by 0.12 Å", "adatom's_Bader_charge_e": 0.07, "adatom's_Hirshfeld_moment_muB": 0.0, "change_in_the_work_function_eV": -0.38, "atoms_around_the_adatom_A": "Ni 0.00 0.00 0.00; Os -1.46 -0.84 -1.68; Os 1.46 -0.84 -1.68; Os 0.00 1.69 -1.68; Os 0.00 -3.17 -1.72; Os -2.74 1.58 -1.72; Os 2.74 1.58 -1.72; Os 0.00 0.00 -3.80"}, "saddle of the hop": {"energy_over_the_lowest_site_eV": 0.374, "place": "a bridge", "nearest_neighbours_A": "2 Os at 2.33", "height_over_the_clean_slab's_outermost_atom_A": 1.85, "most_displaced_atom_of_the_slab": "Os, by 0.09 Å", "adatom's_Bader_charge_e": 0.1, "adatom's_Hirshfeld_moment_muB": 0.0, "change_in_the_work_function_eV": -0.43, "adatom's_rough_share_of_the_motion_along_the_path": 0.98, "atoms_around_the_adatom_A": "Ni 0.00 0.00 0.00; Os -0.83 1.20 -1.83; Os 0.62 -1.32 -1.83; Os 1.90 1.10 -1.81; Os -2.18 -1.26 -1.83; Os 3.30 -1.26 -1.85; Os 0.55 3.49 -1.85; Os -0.81 -0.47 -3.94; Os -3.56 1.11 -1.85; Os -0.82 -3.64 -1.85"}, "other site 1": {"energy_over_the_lowest_site_eV": 0.265, "place": "an fcc hollow (above no atom of the second layer)", "nearest_neighbours_A": "3 Os at 2.42", "height_over_the_clean_slab's_outermost_atom_A": 1.84, "most_displaced_atom_of_the_slab": "Os, by 0.06 Å", "adatom's_Bader_charge_e": 0.1, "adatom's_Hirshfeld_moment_muB": 0.0, "change_in_the_work_function_eV": -0.43, "atoms_around_the_adatom_A": "Ni 0.00 0.00 0.00; Os 1.40 0.81 -1.80; Os -1.41 0.81 -1.80; Os 0.00 -1.62 -1.80; Os 0.00 3.16 -1.83; Os 2.74 -1.59 -1.83; Os -2.74 -1.59 -1.83"}}, "clean_surface": {"work_function_eV": {"r²SCAN+rVV10": 5.48, "PBEsol": 5.47, "RPBE": 5.2}, "top_layer's_d_band_centre_from_the_Fermi_level_eV": {"r²SCAN+rVV10": {"Os": -1.7}}}, "free_atom": {"moment_muB": {"r²SCAN+rVV10": 2.0, "PBEsol": 2.0, "RPBE": 2.0}}, "run_times": ["r²SCAN+rVV10 relaxation of a bulk metal in the DFT code (2 atoms): 18 s on 8 vCPUs (AMD EPYC).", "r²SCAN+rVV10 relaxation of a clean slab (64 atoms): 483 s on 16 vCPUs (AMD EPYC).", "search for sites and paths on the learned potential PET-OMat-S v1.0.0 (65 atoms): 75 s on 8 vCPUs (Intel Xeon).", "r²SCAN+rVV10 single points that steer the search in the DFT code, 3 runs (65 atoms): 14 to 22 s each on one H100.", "search for sites and paths on the learned potential PET-MAD-S v1.6.0, corrected to the DFT points so far, 2 runs (65 atoms): 132 to 239 s each on 8 vCPUs (AMD EPYC, Intel Xeon).", "r²SCAN+rVV10 points that settle a minimum, and its search for lower states, in the DFT code, 2 runs (65 atoms): 65 to 101 s each on one H100.", "r²SCAN+rVV10 points that settle a saddle, and its search for lower states, in the DFT code (65 atoms): 91 s on one H100.", "r²SCAN+rVV10 single point of a clean slab, with the search for lower states, in the DFT code (64 atoms): 1,715 s on 16 vCPUs (Intel Xeon).", "r²SCAN+rVV10 states of a free atom in the DFT code (1 atoms): 123 s on 8 vCPUs (AMD EPYC).", "r²SCAN+rVV10 single points for the adatom's vibrations in the DFT code, 2 runs (65 atoms): 30 to 31 s each on one H100.", "PBEsol relaxation of a bulk metal in the DFT code (2 atoms): 9 s on 8 vCPUs (AMD EPYC).", "PBEsol relaxation of a clean slab, 2 runs (64 atoms): 23 to 319 s each on 16 vCPUs (AMD EPYC).", "PBEsol single point of a clean slab, with the search for lower states, in the DFT code (64 atoms): 318 s on 16 vCPUs (AMD EPYC).", "PBEsol states of a free atom in the DFT code (1 atoms): 58 s on 8 vCPUs (AMD EPYC).", "PBEsol points that settle a minimum, and its search for lower states, in the DFT code, 2 runs (65 atoms): 26 to 28 s each on one H100.", "PBEsol points that settle a saddle, and its search for lower states, in the DFT code (65 atoms): 35 s on one H100.", "RPBE relaxation of a bulk metal in the DFT code (2 atoms): 9 s on 8 vCPUs (AMD EPYC).", "RPBE relaxation of a clean slab, 2 runs (64 atoms): 32 to 323 s each on 16 vCPUs (AMD EPYC).", "RPBE single point of a clean slab, with the search for lower states, in the DFT code (64 atoms): 361 s on 16 vCPUs (AMD EPYC).", "RPBE states of a free atom in the DFT code (1 atoms): 18 s on 8 vCPUs (AMD EPYC).", "RPBE points that settle a minimum, and its search for lower states, in the DFT code, 2 runs (65 atoms): 29 s each on one H100.", "RPBE points that settle a saddle, and its search for lower states, in the DFT code (65 atoms): 68 s on one H100."]}